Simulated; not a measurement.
{"formula": "GaAlAs2", "space_group": "P-4m2", "property": "a dopant's or impurity's charge states, levels and formation energy", "of": {"defect": "interstitial Ag"}, "series": ["Guests between the atoms in GaAlAs2 (P-4m2)", "Ag between the atoms in different crystals"], "results": {"r²SCAN": {"method": {"name": "r²SCAN supercell at one k-point, searched from several starting structures in PBEsol, corrected for its size, and set against HSE06's band edges, with the energies of the states that are stable or nearly so from a larger supercell of 96 atoms at four k-points", "program": "VASP 6.6.1 for the supercells and the alignment of the band edges, and our DFT code for the host's permittivities, gap in HSE06 and competing phases, with our own scripts for the search, the relaxations and the size correction", "known_error": "As it's run here, against 10 measured levels of interstitials (all in Si or Ge), this method was 0.08 eV off on average, or 7% of the gap (18% at worst), where guessing mid-gap is 27% off. Any that it didn't find in the gap (2) count as at its edge. That passed our mark. As it's run here, against 33 measured levels of 4d and 5d metals on a site (21 in Si or Ge), this method was 0.18 eV off on average, or 14% of the gap (35% at worst), and mostly too high, where guessing mid-gap is 26% off. Any that it didn't find in the gap (5) count as at its edge. That passed our mark. The tests of the method as it's run here weren't blind: the calculation, and our rules for which values count, were refined after results on those cases had been seen, though nothing was fitted to them. Formation energies were checked only for 8 interstitial 3d metals in Si, and were 0.43 eV (16%) from measured ones on average, and mostly too low.", "formation_energies": "They are VASP's, all lowered by 0.01 eV, which is our DFT code's difference from it on single points at a charge of +1, each with its own elements. That is because VASP's PAW files here are lighter."}, "values": {"host_band_gap_in_HSE06_eV": 1.85, "stable_charges": [1, -1], "transition_levels": [{"charges": "+1/-1", "above_valence_band_eV": 1.5, "below_conduction_band_eV": 0.34}], "formation_energy_with_fermi_level_at_valence_band_top_eV": {"+1": 1.16, "-1": 4.17}, "formation_energy_with_fermi_level_in_mid_gap_eV": 2.08, "growth_for_these_energies": {"favours_the_defect": "most", "chemical_potentials_from_elements_at_0_K_eV": {"Ag": 0.0}, "in_equilibrium_with": ["elemental Ag"]}}, "bader_charges": {"method": "Bader's partition of r²SCAN's density in our DFT code, on VASP's structures and spins, in units of e. They are usually much smaller than formal charges.", "by_the_cell's_charge": {"+1": {"guest": 0.07, "nearest_neighbours": [{"element": "Ga", "count": 2, "mean_charge": 0.75, "in_the_perfect_crystal": 0.79}, {"element": "Al", "count": 2, "mean_charge": 2.09, "in_the_perfect_crystal": 2.11}, {"element": "As", "count": 6, "mean_charge": -1.38, "in_the_perfect_crystal": -1.45}]}, "−1": {"guest": 0.03, "nearest_neighbours": [{"element": "Ga", "count": 1, "mean_charge": 0.19, "in_the_perfect_crystal": 0.79}, {"element": "As", "count": 4, "mean_charge": -1.46, "in_the_perfect_crystal": -1.45}]}}}, "second_code": {"method": "Our DFT code repeated the stable states in r²SCAN as single points on VASP's structures and spins, with its own PAW files and its own energies of the elements. It then searched each for a lower electronic state, with the spin free and the atoms held. The structures, the band edges, any change in a larger supercell and any hydrogen-like estimate are taken from the first calculation, so those aren't checked.", "levels_above_valence_band": {"(+1/−1)": {"VASP_eV": 1.5, "dft_eV": 1.52, "difference_as_percent_of_the_gap": 0.8}}, "formation_energy_from_the_elements_in_mid_gap": {"VASP_eV": 2.09, "dft_eV": 2.08, "difference_as_percent": -0.5}, "search_by_charge": {"+1": "It found no state more than 0.05 eV lower.", "−1": "It found no state more than 0.05 eV lower."}}}, "HSE06": {"method": {"name": "HSE06 supercell at one k-point, with the atoms relaxed from where r²SCAN left them after a search in PBEsol, and corrected for its size, with r²SCAN's changes of energy in a larger supercell of 96 atoms at four k-points", "program": "Our DFT code, after the semilocal runs in VASP 6.6.1, with our own scripts for the search, the relaxations and the size correction", "known_error": "As it's run here, against 9 measured levels of interstitials (all in Si or Ge), this method was 0.13 eV off on average, or 12% of the gap (28% at worst), where guessing mid-gap is 26% off. Any that it didn't find in the gap (2) count as at its edge. That missed our pass mark, since it lacked over a fifth of the levels. It gave no value for 1 more. As it's run here, against 33 measured levels of 4d and 5d metals on a site (21 in Si or Ge), this method was 0.12 eV off on average, or 10% of the gap (32% at worst), and mostly too high, where guessing mid-gap is 26% off. Any that it didn't find in the gap (6) count as at its edge. That passed our mark. The tests of the method as it's run here weren't blind: the calculation, and our rules for which values count, were refined after results on those cases had been seen, though nothing was fitted to them."}, "values": {"host_band_gap_eV": 1.85, "stable_charges": [1, -1], "transition_levels": [{"charges": "+1/-1", "above_valence_band_eV": 1.55, "below_conduction_band_eV": 0.29}]}}, "DD-RSH-CAM": {"method": {"name": "DD-RSH-CAM supercell at one k-point, with the atoms relaxed from where r²SCAN left them after a search in PBEsol, and corrected for its size, with r²SCAN's changes of energy in a larger supercell of 96 atoms at four k-points", "program": "Our DFT code, after the semilocal runs in VASP 6.6.1, with our own scripts for the search, the relaxations and the size correction", "known_error": "As it's run here, against 9 measured levels of interstitials (all in Si or Ge), this method was 0.23 eV off on average, or 20% of the gap (54% at worst), and mostly too high, where guessing mid-gap is 26% off. Any that it didn't find in the gap (2) count as at its edge. That missed our pass mark, since it lacked over a fifth of the levels. It gave no value for 1 more. As it's run here, against 31 measured levels of 4d and 5d metals on a site (21 in Si or Ge), this method was 0.17 eV off on average, or 13% of the gap (32% at worst), and mostly too high, where guessing mid-gap is 25% off. Any that it didn't find in the gap (6) count as at its edge. That passed our mark. It gave no value for 2 more. The tests of the method as it's run here weren't blind: the calculation, and our rules for which values count, were refined after results on those cases had been seen, though nothing was fitted to them."}, "values": {"host_band_gap_eV": 2.01, "stable_charges": [1, -1], "transition_levels": [{"charges": "+1/-1", "above_valence_band_eV": 1.67, "below_conduction_band_eV": 0.34}]}}}, "agreement": "The functionals r²SCAN, HSE06 and DD-RSH-CAM agree that this defect can turn positive (a donor level) or negative (an acceptor level), and that it is stable at a charge of +1 and −1. A level counts here however deep it is, and needn't dope the crystal. The one level that can be compared is (+1/−1): r²SCAN, HSE06 and DD-RSH-CAM put it 81%, 84% and 83% of the way up their gaps, and differ by 3% of the gap. These results aren't independent: the hybrids start from r²SCAN's structures and spins, or from each other's, and try no other charge, and r²SCAN takes HSE06's band edges.", "formation_energy_from_the_elements_in_mid_gap": {"about": "The guest comes from its element at 0 K, and any atom that it replaces returns to its own, so no compound limits their chemical potentials. The Fermi level is in the middle of HSE06's gap, and each method has its own lowest charge there. The elements have r²SCAN's structures and magnetic orders in each method, but for weak moments and moves worth under 0.05 eV, and any change that r²SCAN found in a larger supercell is added in each. Unless it's noted otherwise, the r²SCAN and rev-vdW-DF2 values are VASP's, shifted by our DFT code's difference from it on single points in r²SCAN. The HSE06 value comes from the same code and supercells as its levels, with no dispersion forces. The rev-vdW-DF2 value comes from single points in VASP on r²SCAN's structures and spins, at each charge within 0.5 eV of the lowest in r²SCAN. HSE06's and rev-vdW-DF2's formation energies haven't been checked against measurements.", "r²SCAN": {"program": "VASP, shifted towards our DFT code", "charge": 1, "energy_eV": 2.08}, "HSE06": {"program": "our DFT code", "charge": 1, "energy_eV": 1.97, "by_charge_with_fermi_level_at_valence_band_top_eV": {"+1": 1.05, "−1": 4.16}}, "rev-vdW-DF2": {"program": "VASP, shifted towards our DFT code", "charge": 1, "energy_eV": 2.02}, "agreement": {"on_the_sign": "they agree", "spread_eV": 0.11, "spread_as_percent_of_the_mean_size": 5}}, "explaining_quantities": {"about": "These are for the first supercell, and the charges that came out stable, except those whose energy is only an estimate. Each functional relaxes from the last one's structure, and stops once it's predicted to gain under 8 meV more (16 in r²SCAN, after its first step), so distances may be a few hundredths of an Å off its own minimum, or still the last one's. One k-point can split bonds that should be equal, by as much as 6% for a soft centre in a narrow gap, and so a splitting of that size doesn't show a real distortion. A guest's move off its site may be false too. Orbitals are Kohn–Sham ones at the supercell's one k-point, which misses the band edges, and count from that functional's own valence-band top with no correction for the cell's charge, so they aren't transition levels. The nearest atoms needn't all be bonded.", "host_band_edges_on_r²SCAN's_structure_with_the_mean_potentials_aligned": {"r²SCAN": {"valence_band_top_eV": 0.0, "conduction_band_bottom_eV": 1.45}, "HSE06": {"valence_band_top_eV": -0.2, "conduction_band_bottom_eV": 1.65}}, "host_static_permittivity_in_r²SCAN_principal_values": [11.8, 11.8, 11.8], "r²SCAN": {"moments_and_shares": "within VASP's atomic spheres", "by_charge": {"+1": {"no_atom_moved_in_this_functional": true, "nearest_atoms_Å": {"Ga": [2.59, 2.61], "Al": [2.62, 2.63], "As": [2.83, 2.85, 2.86, 2.86, 2.88, 2.91]}, "largest_move_of_a_host_atom_Å": 0.19, "the_cell's_moment_μB": 0, "highest_filled_orbital": {"eV": -0.16, "percent_on_the_guest": 3}, "lowest_empty_orbital": {"eV": 1.77, "percent_on_the_guest": 26}}, "-1": {"nearest_atoms_Å": {"As": [2.43, 2.66, 2.7, 2.84], "Ga": [2.48]}, "largest_move_of_a_host_atom_Å": 2.0, "the_cell's_moment_μB": 0, "highest_filled_orbital": {"eV": 0.52, "percent_on_the_guest": 6}, "lowest_empty_orbital": {"eV": 2.13, "percent_on_the_guest": 2}}}}, "HSE06": {"moments_and_shares": "Hirshfeld's and Voronoi's, in our DFT code", "by_charge": {"+1": {"no_atom_moved_in_this_functional": true, "nearest_atoms_Å": {"Ga": [2.59, 2.61], "Al": [2.62, 2.63], "As": [2.83, 2.85, 2.86, 2.86, 2.88, 2.91]}, "largest_move_of_a_host_atom_Å": 0.19, "the_cell's_moment_μB": 0, "highest_filled_orbital": {"eV": -0.2, "percent_on_the_guest": 2}, "lowest_empty_orbital": {"eV": 2.17, "percent_on_the_guest": 13}}, "-1": {"nearest_atoms_Å": {"As": [2.43, 2.67, 2.71, 2.84], "Ga": [2.48]}, "largest_move_of_a_host_atom_Å": 1.99, "the_cell's_moment_μB": 0, "highest_filled_orbital": {"eV": 0.59, "percent_on_the_guest": 4}, "lowest_empty_orbital": {"eV": 2.49, "percent_on_the_guest": 1}}}}, "DD-RSH-CAM": {"moments_and_shares": "Hirshfeld's and Voronoi's, in our DFT code", "by_charge": {"+1": {"nearest_atoms_Å": {"Ga": [2.6, 2.62], "Al": [2.63, 2.63], "As": [2.85, 2.85, 2.87, 2.87, 2.88, 2.9]}, "largest_move_of_a_host_atom_Å": 0.19, "the_cell's_moment_μB": 0, "highest_filled_orbital": {"eV": -0.2, "percent_on_the_guest": 1}, "lowest_empty_orbital": {"eV": 2.27, "percent_on_the_guest": 12}}, "-1": {"nearest_atoms_Å": {"As": [2.43, 2.68, 2.71, 2.85], "Ga": [2.5]}, "largest_move_of_a_host_atom_Å": 1.99, "the_cell's_moment_μB": 0, "highest_filled_orbital": {"eV": 0.64, "percent_on_the_guest": 3}, "lowest_empty_orbital": {"eV": 2.55, "percent_on_the_guest": 1}}}}}, "structure": {"host": {"relaxed_in": "r²SCAN", "relaxed_by": "our DFT code", "cell": {"a": 4.014, "c": 5.669}, "sites": [["Ga", "1a", 0, 0, 0], ["Al", "1c", 0.5, 0.5, 0.5], ["As", "2g", 0, 0.5, 0.2507]], "starting_structure": "an ordered model of a disordered alloy, made by putting other elements into a structure from the Materials Project or the Crystallography Open Database and relaxing it with the learned potential PET-OMat"}, "defect_in_r²SCAN": {"supercell_vectors_Å": [[-4.014, -8.028, -5.669], [4.014, -8.028, 5.669], [-8.028, 4.014, 5.669]], "the_16_nearest_atoms_from_the_guest_by_charge_Å": {"+1": [["Ga", 2.14, 0.01, -1.46], ["Ga", -2.16, 0.01, -1.46], ["Al", -0.02, -2.1, 1.57], ["Al", -0.02, 2.11, 1.56], ["As", -0.02, 0.01, -2.83], ["As", 2.0, -2.02, 0.06], ["As", 2.0, 2.04, 0.06], ["As", -2.04, -2.01, 0.07], ["As", -2.04, 2.03, 0.06], ["As", -0.02, 0.01, 2.91], ["Al", -0.03, -2.02, -4.2], ["Al", -0.03, 2.04, -4.21], ["Ga", -2.0, -4.01, -1.35], ["Ga", 1.97, -4.02, -1.37], ["Ga", 1.96, 4.04, -1.38], ["Al", 4.0, -1.99, 1.49]], "-1": [["As", 2.0, -0.19, -1.38], ["Ga", -2.01, -0.19, 1.44], ["As", -0.36, 1.96, 1.76], ["As", -2.41, -0.19, -1.21], ["As", -0.34, -2.24, 1.72], ["Al", 1.7, 1.83, -2.6], ["Ga", 3.73, -0.17, 0.29], ["Al", 1.68, -2.22, -2.59], ["Ga", -0.39, 3.87, 0.28], ["Al", -2.4, 1.83, -2.55], ["Al", 1.64, 1.86, 3.12], ["Al", -2.39, -2.19, -2.56], ["Al", 1.63, -2.18, 3.12], ["Ga", -0.34, -4.19, 0.28], ["As", 1.62, 3.82, -1.15], ["As", -0.37, 1.79, -3.93]]}}}, "notes": {"on all the methods": ["Charges from +3 to −1 were calculated, in a supercell of 48 atoms whose images lie 10.6 Å apart. There, at one mean-value k-point, away from Γ, VASP relaxed 88 defect structures with PBEsol, and then, with r²SCAN, the best at each charge that the defect held. A relaxation stops, often at its first step in the second functional, once it is predicted to gain under 4 meV more in the first or 8 meV in the second (16 after its first step), and that gain is counted. One that runs out of steps may have up to 50 meV left. The size correction (after Kumagai and Oba) uses a static permittivity of 11.8. Of the structures in PBEsol, 60 began from random places, at charges of +1, 0 and −1, and four of these came to no usable end. An earlier best structure at each such charge was also relaxed further in PBEsol, towards a tolerance of 0.2 meV. Where PBEsol left other forms near the best there, the lowest few were relaxed in r²SCAN too. Last, two in PBEsol began from the best structure of a nearby charge. That stage, with its finds carried to nearby charges, lowered the first supercell's own state by 1.28 eV at −1.", "Only its likeliest places and some random ones were calculated, so a lower one may have been missed.", "A guest that takes a host atom's site, and leaves that atom between the others, can count as this defect too, but the search often misses such forms. The values aren't compared with those of the two as separate defects, which may cost less.", "At a charge of −1 it has in effect taken one Ga's site in the first supercell, so the atom without a site is the host's.", "Only the nearest neighbours are listed, so longer bonds may be left out.", "Every value leaves out spin–orbit coupling, which in r²SCAN narrows the host's gap by 0.10 eV (7%).", "The host was relaxed with its symmetry kept. On a coarser k-mesh that both codes took, VASP's gap with the supercell's PAW files differs from our DFT code's in HSE06 by −0.003 eV (−0.2%), and in DD-RSH-CAM by −0.003 eV (−0.2%).", "DD-RSH-CAM's share of exact exchange comes from the electronic permittivity in r²SCAN, and wasn't made self-consistent. Fitted to the screening in the random-phase approximation on r²SCAN's bands, its inverse range is 1.20 Å⁻¹.", "The search can still miss a lower structure. In 91 settled defects of a random sample, twelve further random starting structures at each charge that they held lowered the least energy at some Fermi level by over 0.1 eV in 11, in r²SCAN's first supercell. The median of those falls was 0.4 eV (17% of the gap), and the largest 1.9 eV. Counting unstable charges too, 27 of 424 states fell by over 0.1 eV. This record's search had one more round than was tested there, and how often that still misses a structure wasn't measured.", "To scale any error here, 0.1 eV is 5.4% of this crystal's gap in HSE06. The tests and other runs of ours that the methods' notes cite mostly used earlier builds of the programs."], "on r²SCAN": ["Aligned by the mean electrostatic potential, HSE06's valence-band top lies 0.20 eV below r²SCAN's, and its conduction-band bottom 0.19 eV above r²SCAN's, whose gap is 1.45 eV with the supercell's settings. Unless it is said below, a deep level stays put while those edges move, so its depth changes by that edge's shift.", "With r²SCAN, VASP also relaxed the states that are stable or nearly so in a larger supercell, of 96 atoms whose images lie 13.9 Å apart, and corrected them likewise. That changed their energies by −0.02 eV at +1, −0.16 eV at 0 and 0.00 eV at −1. In that cell they and the perfect crystal were last relaxed with four k-points in place of one, which by itself changed their energies by up to 0.03 eV, except that a state with a trapped or a widely spread carrier kept one, and takes that change from a state without it. The results include those changes, while the structures are the first cell's. Any other charge takes the change of the nearest one that was repeated. Counting from the valence-band top, the first cell alone gave (+1/−1) at 1.49 eV.", "The level (+1/−1) takes more than one electron at once (negative U), and there the charge 0 lies 0.32 eV higher by a hydrogen-like estimate.", "At a charge of +1, it has 2 Ga at 2.60 Å, 2 Al at 2.63 Å and 6 As at 2.83 to 2.91 Å. At a charge of −1, it has 4 As at 2.43 to 2.84 Å and 1 Ga at 2.48 Å, and one Ga atom has moved 2.0 Å away from it.", "Where Ag has a partly filled d or f shell, its levels are less sure, since r²SCAN misplaces such a shell.", "The chemical potentials rest on energies at 0 K in r²SCAN, by our DFT code, of the elements, the host and any competing phases, each relaxed within its symmetry and searched for lower magnetic states in small cells. Those phases were picked from lists of known and predicted crystals by earlier calculations and learned potentials' estimates, so one may have been missed. Unmeasured cells that seem to be only the host with a little of the guest weren't counted."], "on HSE06": ["Our DFT code then relaxed the perfect cell and three of the defect's structures in HSE06, on the same lattice. The perfect cell's atoms hardly moved. The valence-band top and the gap of 1.85 eV are HSE06's by our DFT code for the crystal's own cell, whose atoms were relaxed likewise, but on a k-mesh and with its symmetry kept. That hardly changed the gap.", "At each structure's end our DFT code searched for a lower electronic state, with the net spin free. The atoms were held in that search, so it can miss a state that is lower only once they have moved. For the states that count it found none more than 0.03 eV lower.", "With r²SCAN, VASP also relaxed the states that are stable or nearly so in a larger supercell, of 96 atoms whose images lie 13.9 Å apart, and corrected them likewise. That changed their energies by −0.02 eV at +1, −0.16 eV at 0 and 0.00 eV at −1. In that cell they and the perfect crystal were last relaxed with four k-points in place of one, which by itself changed their energies by up to 0.03 eV, except that a state with a trapped or a widely spread carrier kept one, and takes that change from a state without it. HSE06 wasn't run in that cell, and its energies at those charges are given the same changes. Any other charge takes the change of the nearest one that was repeated.", "As the Fermi level rises through the gap, the defect's charge goes from +1 to −1. (+1/−1) lies 1.55 eV above the valence-band top and 0.29 eV below the conduction-band bottom. It takes more than one electron at once (negative U), and there the charge 0 lies 0.20 eV higher.", "Counting from the valence-band top, the study from r²SCAN's energies, in the same gap, has (+1/−1) at 1.51 eV.", "At a charge of +1, it has 2 Ga at 2.60 Å, 2 Al at 2.63 Å and 6 As at 2.83 to 2.91 Å. At a charge of −1, it has 4 As at 2.43 to 2.84 Å and 1 Ga at 2.48 Å, and one Ga atom has moved 2.0 Å away from it.", "The defect's own relaxation in HSE06 gained 0.00 eV at +1, 0.00 eV at 0 and 0.01 eV at −1.", "The following capture's numbers are only for information, and aren't settled, since one of its two states isn't counted as stable. At a charge of −1 the defect can capture a hole from the valence-band top, which frees 1.36 eV. The atoms then rearrange, by 27.7 amu^½ Å in mass-weighted distance, and give 0.39 eV to phonons, so the emission peaks at 0.97 eV. Of that relaxation, 0.03 eV is the correction for the cell's size, mostly for the ions' polarisation beyond it. The motion and its forces are only those within the cell. An atom moves by 1.5 Å or more, even to the nearest copy of the final structure. Any error in HSE06's gap passes into these energies. So this capture's relaxation probably includes a step from one well to another, which one pair of parabolas doesn't describe, and no phonon energy, Huang–Rhys factor, barrier or width is given. The two charges' structures weren't found in matching places and orientations, and copies that are alike in the crystal can differ in energy in this supercell at its one k-point. So the final state was relaxed again from its copy nearest the initial structure, and ended 0.07 eV higher. The relaxation above is to the state as first found, and is unsure by at least that difference, which is 18% of it. This capture is at the level (0/−1), 1.36 eV above the valence-band top and 0.49 eV below the conduction-band bottom. That isn't among the levels above, since the state at a charge of 0 misses being stable by 0.20 eV where it comes nearest. In that state, with one unpaired electron, it has 2 Ga at 2.58 Å, 2 Al at 2.59 Å and 6 As at 2.83 to 2.92 Å. The guest has a host atom's site at a charge of −1 but not at 0, so the zero-phonon line and any relaxation energy include that rearrangement, which a capture may not bring about.", "Where Ag has a partly filled d or f shell, its levels are less sure, since its starting structures and spins come from semilocal functionals, and a hybrid too can misplace such a shell."], "on DD-RSH-CAM": ["Our DFT code then relaxed the perfect cell and three of the defect's structures in DD-RSH-CAM, on the same lattice. The perfect cell's atoms moved by up to 0.01 Å, which gained 0.01 eV, and the defect's structures were given the same moves beforehand. The valence-band top and the gap of 2.01 eV are DD-RSH-CAM's by our DFT code for the crystal's own cell, whose atoms were relaxed likewise, but on a k-mesh and with its symmetry kept. That narrowed the gap by 0.01 eV. DD-RSH-CAM's share of exact exchange falls from 100% at short range to 10% at long range, which is the inverse of the crystal's electronic permittivity, and is half way between at 0.4 Å.", "At each structure's end our DFT code searched for a lower electronic state, with the net spin free. The atoms were held in that search, so it can miss a state that is lower only once they have moved. For the states that count it found none more than 0.03 eV lower.", "With r²SCAN, VASP also relaxed the states that are stable or nearly so in a larger supercell, of 96 atoms whose images lie 13.9 Å apart, and corrected them likewise. That changed their energies by −0.02 eV at +1, −0.16 eV at 0 and 0.00 eV at −1. In that cell they and the perfect crystal were last relaxed with four k-points in place of one, which by itself changed their energies by up to 0.03 eV, except that a state with a trapped or a widely spread carrier kept one, and takes that change from a state without it. DD-RSH-CAM wasn't run in that cell, and its energies at those charges are given the same changes. Any other charge takes the change of the nearest one that was repeated.", "As the Fermi level rises through the gap, the defect's charge goes from +1 to −1. (+1/−1) lies 1.67 eV above the valence-band top and 0.34 eV below the conduction-band bottom. It takes more than one electron at once (negative U), and there the charge 0 lies 0.12 eV higher.", "Counting from the valence-band top, the study from r²SCAN's energies, in HSE06's gap of 1.8 eV, has (+1/−1) at 1.51 eV. That puts (+1/−1) 0.34 eV below HSE06's conduction-band bottom.", "At a charge of +1, it has 2 Ga at 2.61 Å, 2 Al at 2.63 Å and 6 As at 2.85 to 2.90 Å. At a charge of −1, it has 4 As at 2.43 to 2.85 Å and 1 Ga at 2.50 Å, and one Ga atom has moved 2.0 Å away from it.", "The defect's own relaxation in DD-RSH-CAM gained 0.01 eV at +1, 0.01 eV at 0 and 0.02 eV at −1.", "The following capture's numbers are only for information, and aren't settled, since one of its two states isn't counted as stable. At a charge of −1 the defect can capture a hole from the valence-band top, which frees 1.55 eV. The atoms then rearrange, by 27.7 amu^½ Å in mass-weighted distance, and give 0.47 eV to phonons, so the emission peaks at 1.08 eV. Of that relaxation, 0.03 eV is the correction for the cell's size, mostly for the ions' polarisation beyond it. The motion and its forces are only those within the cell. An atom moves by 1.5 Å or more, even to the nearest copy of the final structure. Any error in DD-RSH-CAM's gap passes into these energies. So this capture's relaxation probably includes a step from one well to another, which one pair of parabolas doesn't describe, and no phonon energy, Huang–Rhys factor, barrier or width is given. The two charges' structures weren't found in matching places and orientations, and copies that are alike in the crystal can differ in energy in this supercell at its one k-point. So the final state was relaxed again from its copy nearest the initial structure, and ended 0.06 eV higher. The relaxation above is to the state as first found, and is unsure by at least that difference, which is 13% of it. This capture is at the level (0/−1), 1.55 eV above the valence-band top and 0.46 eV below the conduction-band bottom. That isn't among the levels above, since the state at a charge of 0 misses being stable by 0.12 eV where it comes nearest. In that state, with one unpaired electron, it has 2 Ga at 2.60 Å, 2 Al at 2.60 Å and 6 As at 2.85 to 2.91 Å. The guest has a host atom's site at a charge of −1 but not at 0, so the zero-phonon line and any relaxation energy include that rearrangement, which a capture may not bring about.", "Where Ag has a partly filled d or f shell, its levels are less sure, since its starting structures and spins come from semilocal functionals, and a hybrid too can misplace such a shell."]}, "run_times": ["HSE06 single point, with a search for lower states, in our DFT code (48 atoms): 12 s on one H200.", "HSE06 relaxation, with a search for lower states, in our DFT code (48 atoms): 17 s on one H200.", "HSE06 band edges of the host in our DFT code, 2 runs (4 atoms): 5 to 9 s each on 16 vCPUs (AMD EPYC).", "HSE06 relaxation of the host's own cell in our DFT code (4 atoms): 9 s on 8 vCPUs (AMD EPYC).", "HSE06 relaxation, with a search for lower states, in our DFT code, 4 runs (49 atoms): 218 to 673 s each on 8 vCPUs (AMD EPYC, Intel Xeon).", "DD-RSH-CAM single point, with a search for lower states, in our DFT code (48 atoms): 21 s on one H200.", "DD-RSH-CAM relaxation, with a search for lower states, in our DFT code (48 atoms): 13 s on one H100.", "DD-RSH-CAM band edges of the host in our DFT code, 2 runs (4 atoms): 5 to 10 s each on 16 vCPUs (AMD EPYC).", "DD-RSH-CAM relaxation of the host's own cell in our DFT code (4 atoms): 11 s on 8 vCPUs (AMD EPYC).", "DD-RSH-CAM relaxation, with a search for lower states, in our DFT code, 4 runs (49 atoms): 391 to 1,238 s each on 8 vCPUs (AMD EPYC, Intel Xeon).", "HSE06 single point, with a search for lower states, in our DFT code (49 atoms): 204 s on 8 vCPUs (AMD EPYC).", "DD-RSH-CAM single point, with a search for lower states, in our DFT code (49 atoms): 256 s on 8 vCPUs (AMD EPYC).", "HSE06 single point of a reference in our DFT code (1 atoms): 9 s on 8 vCPUs (AMD EPYC).", "r²SCAN single point, with a search for lower states, in our DFT code, 3 runs (48 to 49 atoms): 42 to 103 s each on 8 vCPUs (AMD EPYC, Intel Xeon).", "r²SCAN single point of a reference in our DFT code (1 atoms): 5 s on 8 vCPUs (AMD EPYC)."]}